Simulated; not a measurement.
{"formula": "Au2SeBr3", "space_group": "P-1", "property": "spin–orbit splittings at the band edges", "method": {"name": "r²SCAN with spin–orbit coupling", "program": "dft", "known_error": "In our tests on 11 semiconductors with no atom heavier than tellurium, r²SCAN's split-off energies were typically 5% under the measured ones (in Carrier and Wei, arXiv:cond-mat/0403409), while its gaps are usually too narrow, and its spin splittings have had only one test against measurement (Sakano et al., arXiv:1205.3005)."}, "notes": ["The bands, and so the gap, were made self-consistent with spin–orbit coupling, with no atom moved.", "The crystal has an inversion, which with time reversal keeps every level twofold, so no band's spins are split.", "Coordinates of k are in the reciprocal axes of the conventional cell."], "caution": "The crystal's structure or ground state is in some doubt; see the notes after the results.", "structure": {"cell": {"a": 6.236, "b": 6.872, "c": 8.994, "alpha": 88.01, "beta": 96.29, "gamma": 117.65}, "sites": [["Au", "2i", 0.1013, 0.1598, 0.1252], ["Au", "2i", 0.1197, 0.4923, 0.6969], ["Se", "2i", 0.1483, 0.6639, 0.9425], ["Br", "2i", 0.1176, 0.3376, 0.4407], ["Br", "2i", 0.3685, 0.3272, 0.8074], ["Br", "2i", 0.3622, 0.0041, 0.2413]], "relaxed_in": "r²SCAN+rVV10", "starting_structure": "a calculated one from the Alexandria database"}, "values": {"r²SCAN_gap_without_the_coupling_eV": 0.35, "r²SCAN_gap_with_the_coupling_eV": 0.34, "valence_top_at": "near k = (−0.54, 0.14, 0.56)", "conduction_bottom_at": "near k = (0.26, 0.14, 0.2)", "valence_spin_splitting_meV": 0, "valence_spin_splitting_coefficient_α_eV_Å": 0, "conduction_spin_splitting_meV": 0, "conduction_spin_splitting_coefficient_α_eV_Å": 0}, "ground_state": {"method": "r²SCAN+rVV10", "program": "dft", "energy_above_hull_meV_per_atom": 30, "magnetic_order": "none"}, "notes_on_the_results": {"notes": ["Without the coupling, neither edge is a threefold level that lies clear of the other bands, so no split-off energy is given.", "The remaining notes are on the crystal's structure and ground state.", "In r²SCAN+rVV10, a gap as narrow as this crystal's is often half the real one, or less."]}, "run_times": {"this_property": ["r²SCAN single point (12 atoms, 32 k-points): 22 s on 4 vCPUs (Intel Xeon).", "r²SCAN single point (12 atoms, 120 k-points): 19 s on 16 vCPUs (Intel Xeon).", "r²SCAN single point with band energies, 3 runs (12 atoms, 75 k-points): from 14 s (bands at 45 k-points) to 23 s (bands at 231 k-points) on 16 vCPUs (Intel Xeon), summing to 54 s.", "r²SCAN+SOC single point with band energies (12 atoms, 48 k-points, with a search for the band edges over many further k-points): 55 s on 16 vCPUs (Intel Xeon).", "Together these used 36 vCPU-minutes."]}}